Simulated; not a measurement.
{"formula": "Na2ThGeS4", "space_group": "P2/m", "property": "band gap", "method": {"name": "HSE06, without phonons or spin–orbit coupling, but for the values that name the coupling", "program": "dft", "known_error": "In our tests on 150 semiconductors to which it gave 1 to 4 eV, HSE06 missed the measured gap by 0.3 eV on average, and was up to about 1 eV too narrow in ionic ones."}, "notes": ["The change that spin–orbit coupling makes to the gap is from HSE06 made self-consistent with it.", "Coordinates of k are in the reciprocal axes of the conventional cell."], "structure": {"cell": {"a": 6.968, "b": 4.078, "c": 6.951, "beta": 109.14}, "sites": [["Na", "1a", 0, 0, 0], ["Na", "1e", 0.5, 0.5, 0], ["Th", "1f", 0, 0.5, 0.5], ["Ge", "1g", 0.5, 0, 0.5], ["S", "2m", 0.2456, 0, 0.7314], ["S", "2n", 0.2574, 0.5, 0.2737]], "relaxed_in": "r²SCAN", "starting_structure": "a calculated one from the Alexandria database"}, "values": {"band_gap_eV": 2.2, "gap_type": "indirect", "valence_top_at": "zone-boundary point k = (0, 0.5, 0)", "conduction_bottom_at": "Γ", "least_direct_gap_eV": 2.49, "least_direct_gap_at": "zone-boundary point k = (0.5, 0, −0.5)", "band_gap_with_spin_orbit_eV": 2.2, "least_direct_gap_with_spin_orbit_eV": 2.49}, "ground_state": {"method": "r²SCAN", "program": "dft", "energy_above_hull_meV_per_atom": 94, "band_gap_eV": 1.88, "band_gap_with_spin_orbit_eV": 1.87, "magnetic_order": "none"}, "run_times": {"this_property": ["HSE06 single point with band energies (8 atoms, 54 k-points, bands at 7 k-points): 14 s on 16 vCPUs (AMD EPYC).", "HSE06 single point (8 atoms, 16 k-points): 6 s on 16 vCPUs (Intel Xeon).", "HSE06+SOC single point (8 atoms, 16 k-points): 48 s on 16 vCPUs (Intel Xeon).", "Together these used 18 vCPU-minutes."]}}